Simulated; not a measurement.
{"formula": "Ge(SO3)2", "space_group": "P2_1/c", "property": "point defect", "of": {"defect": "Cl on O's site", "site": ["O", "4e", 0.3035, 0.7152, 0.5857]}, "method": {"name": "HSE06 supercell at one k-point, with the atoms held where r²SCAN left them after a search in PBEsol, and corrected for its size", "program": "VASP 6.6.1, with our DFT code for the band gap and the permittivities, and pydefect 0.10.1 for the correction"}, "notes": ["Charges from +1 to −1 were calculated, in a supercell of 72 atoms whose images lie 9.8 Å apart. There, at one mean-value k-point, away from Γ, VASP relaxed twelve defect structures with PBEsol, and then, with r²SCAN, the best at each charge that the defect held. A relaxation stops, often at its first step in the second functional, once it is predicted to gain under 4 meV more in the first or 8 meV in the second, and that gain is counted. One that runs out of steps may have up to 50 meV left. The size correction (after Kumagai and Oba) uses a static permittivity of 6.0 to 8.7 by axis. Of three sites it is on the one that is lowest at a charge of +1, by 0.27 and 0.29 eV in PBEsol. Its other charges were started only there, and on another site its levels may differ.", "Only the nearest neighbours are listed, so longer bonds may be left out.", "The remaining notes are on the crystal's structure and ground state.", "The gap in r²SCAN is typically 20 to 30% too narrow, by our tests."], "caution": "Some of these results are doubtful; see the notes after them.", "structure": {"cell": {"a": 4.907, "b": 6.643, "c": 8.67, "beta": 123.88}, "sites": [["Ge", "2a", 0, 0, 0], ["S", "4e", 0.32, 0.1866, 0.8086], ["O", "4e", 0.206, 0.0934, 0.2457], ["O", "4e", 0.2771, 0.1717, 0.9733], ["O", "4e", 0.3035, 0.7152, 0.5857]], "relaxed_in": "r²SCAN", "starting_structure": "a guess, made by putting other elements into another crystal's structure, and relaxing or resizing it with learned potentials"}, "values": {"host_band_gap_eV": 5.07, "stable_charges": [1, 0, -1], "transition_levels": [{"charges": "+1/0", "above_valence_band_eV": 2.67, "below_conduction_band_eV": 2.4}, {"charges": "0/-1", "above_valence_band_eV": 4.03, "below_conduction_band_eV": 1.04}]}, "ground_state": {"method": "r²SCAN", "program": "our DFT code", "energy_above_hull_meV_per_atom": 32, "magnetic_order": "none"}, "notes_on_the_results": {"notes": ["VASP then ran HSE06 on three of the defect's structures and on the perfect cell, with the atoms held. Those are the states that were stable in r²SCAN or might become so, and the hybrid hasn't tested any other charge. The valence-band top is the perfect cell's highest level, moved by r²SCAN's step from its k-point to the true top, and the gap of 5.1 eV is HSE06's by our DFT code.", "As the Fermi level rises through the gap, the defect's charge goes from +1 to 0, then −1. (+1/0) lies 2.67 eV above the valence-band top and 2.40 eV below the conduction-band bottom. (0/−1) lies 4.03 eV above the valence-band top and 1.04 eV below the conduction-band bottom.", "Counting from the valence-band top, the study from r²SCAN's energies, in the same gap, has (+1/0) at 2.63 eV; (0/−1) at 4.07 eV.", "At a charge of +1, it has 1 S at 2.13 Å and 1 Ge at 2.44 Å, where O had 1 S at 1.55 Å and 1 Ge at 1.89 Å, and lies 0.6 Å off the site. At a charge of 0, with one unpaired electron and 61% of the atoms' spin on one S, it has 1 Ge at 2.21 Å, where O had 1 S at 1.55 Å and 1 Ge at 1.89 Å (of which 1 S is now 2.70 Å away), and lies 0.7 Å off the site. At a charge of −1, it has 1 Ge at 2.14 Å, where O had 1 S at 1.55 Å and 1 Ge at 1.89 Å (of which 1 S is now 2.91 Å away), and lies 0.6 Å off the site, and one S atom has moved 0.9 Å away from the defect's site.", "HSE06 often makes so wide a gap too narrow, by a few tenths of an eV or, in the widest, by over 2 eV, so levels may lie further from one edge or both than is given, and one just inside the true gap may be missed."], "on_the_method": {"known_error": "Twenty donors' levels were 0.13 eV from measured ones on average, but the eight deeper than 0.1 eV were 0.3 off and the worst 1.2."}}, "run_times": {"this_property": ["Our DFT code, r²SCAN single point (18 atoms, 48 k-points): 13 s on 4 vCPUs (Intel Xeon).", "Our DFT code, HSE06 single point with band energies (18 atoms, 24 k-points, bands at 1 k-point): 39 s on 16 vCPUs (AMD EPYC).", "Our DFT code, r²SCAN single point with band energies (18 atoms, 72 k-points, bands at 4 k-points): 13 s on 4 vCPUs (AMD EPYC).", "Our DFT code, r²SCAN DFPT Γ-point phonons, permittivity and Born charges with their ground state (18 atoms, 48 k-points, further k-points of its own for the field's response): 35 s on 16 vCPUs (AMD EPYC).", "pydefect, finite-size charge corrections, 13 runs: 2 to 4 s each on 4 vCPUs, summing to 33 s.", "Its runs, timed or not, include those on the perfect crystal, and the semilocal search for the defect's structures."]}}